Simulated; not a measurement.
{"formula": "CaHf2WO8", "space_group": "Cmmm", "property": "dielectric response", "method": {"name": "r²SCAN perturbation theory, at 0 K", "program": "dft", "known_error": "In our tests against measurements, in r²SCAN, electronic permittivities under 5, in transition metals' compounds, were typically 10% off (4 crystals), and static ones over 40 were from 6 to 130% too high, the largest worst (8, mostly measured at room temperature)."}, "notes": ["The indices and the reflectance, at normal incidence, hold well below the gap and above the vibrations, and the polarisability is by Clausius and Mossotti's relation. A single permittivity is a mean over directions, and the single index and the reflectance follow from the mean electronic permittivity. The principal indices are listed lowest first, and the birefringence is their spread.", "Tensors have x along a and y in the plane of a and b, and a Born tensor is that of the atom at its site's listed position, with a row for each direction of the field. An element's sites are numbered in the structure's order.", "The listed frequencies are harmonic, at Γ and transverse, with each degenerate set given once. Stability away from Γ wasn't calculated.", "The values leave out spin–orbit coupling.", "The remaining notes are on the crystal's structure and ground state.", "The gap in r²SCAN is typically 20 to 30% too narrow, by our tests."], "caution": "Some of these results are doubtful; see the notes after them.", "structure": {"cell": {"a": 6.773, "b": 6.878, "c": 6.507}, "sites": [["Ca", "2a", 0, 0, 0], ["Hf", "4l", 0, 0.5, 0.2454], ["W", "2d", 0, 0, 0.5], ["O", "4i", 0, 0.3197, 0], ["O", "4j", 0, 0.2875, 0.5], ["O", "8o", 0.1965, 0, 0.2913]], "relaxed_in": "r²SCAN", "starting_structure": "a calculated one from the Alexandria database"}, "values": {"static_permittivity": 40.3, "electronic_permittivity": 4.72, "ionic_permittivity": 35.6, "refractive_index": 2.17, "principal_refractive_indices": [2.118, 2.187, 2.208], "birefringence": 0.089, "reflectance_below_the_gap": 0.136, "electronic_polarisability_Å3_per_formula_unit": 20.0, "static_permittivity_tensor": [[33.5, 0, 0], [0, 65.2, 0], [0, 0, 22.2]], "electronic_permittivity_tensor": [[4.87, 0, 0], [0, 4.49, 0], [0, 0, 4.78]], "born_charges_e": [{"site": "Ca", "mean": 2.59, "tensor": [[1.79, 0, 0], [0, 2.83, 0], [0, 0, 3.15]]}, {"site": "Hf", "mean": 5.78, "tensor": [[6.32, 0, 0], [0, 4.7, 0], [0, 0, 6.31]]}, {"site": "W", "mean": 8.12, "tensor": [[8.75, 0, 0], [0, 8.38, 0], [0, 0, 7.23]]}, {"site": "O1", "mean": -2.59, "tensor": [[-1.27, 0, 0], [0, -2.66, 0], [0, 0, -3.83]]}, {"site": "O2", "mean": -2.93, "tensor": [[-1.45, 0, 0], [0, -5.05, 0], [0, 0, -2.3]]}, {"site": "O3", "mean": -2.8, "tensor": [[-4.43, 0, 1.74], [0, -1.29, 0], [1.39, 0, -2.69]]}], "infrared_active_frequencies_cm-1": [114, 116, 122, 184, 208, 229, 293, 300, 321, 348, 406, 433, 460, 536, 561, 565, 740], "permittivity_that_each_adds": [0.81, 0.01, 17.1, 1.87, 7.5, 0.0, 2.9, 0.22, 0.57, 1.2, 0.51, 0.37, 0.91, 1.09, 0.35, 0.14, 0.04], "other_optical_frequencies_cm-1": [85, 113, 137, 227, 242, 265, 265, 385, 398, 435, 476, 520, 555, 607, 740, 879], "highest_polar_longitudinal_frequency_cm-1": 811}, "ground_state": {"method": "r²SCAN", "program": "dft", "energy_above_hull_meV_per_atom": 117, "magnetic_order": "none"}, "notes_on_the_results": {"notes": ["The k-mesh may be coarse for the vibrations. It wasn't refined further, since a small error in their forces would change the static permittivity by under 4%.", "Of the 35.6 that the ions add to the mean permittivity, 17.1 comes from the vibration at 122 cm⁻¹ (kinetic energy 77% O and 23% Hf), 7.50 from that at 208 cm⁻¹ (74% O and 25% Hf) and 2.90 from that at 293 cm⁻¹ (50% Ca and 47% O). The lowest vibration that adds 0.1 or more is at 114 cm⁻¹ (44% Hf, 36% W and 10% O), and adds 0.81. The polar vibrations' mean frequency, weighted by what each adds and taken over inverse squares, is 154 cm⁻¹.", "The lowest optical vibration's kinetic energy is 99% Hf, and the highest one's 100% O.", "The structure's symmetry forbids piezoelectricity."]}, "run_times": {"this_property": ["r²SCAN DFPT Γ-point phonons, permittivity and Born charges with their ground state (12 atoms, 72 k-points, further k-points of its own for the field's response): 39 s on 16 vCPUs (Intel Xeon)."]}}